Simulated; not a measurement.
{"formula": "Ba4Ge3S9Cl2", "space_group": "P6_3", "property": "relaxed structure and ground state", "method": {"name": "BEEF-vdW", "program": "VASP 6.6.1", "in_general": "The crystal is relaxed with density functional theory in VASP, a plane-wave PAW code, using BEEF-vdW, a nonlocal van der Waals functional that was trained on molecules, solids and surfaces, with spin. DFT starts from a learned potential's guess (PET-MAD or PET-OMat) where that lies near the starting structure, and from the starting structure too where the guess goes far. A few collinear magnetic orders are tried wherever a moment survives, and the relaxation keeps the starting symmetry unless such an order lowers it. All this is at 0 K, for perfectly ordered crystals, without zero-point energy, spin–orbit coupling or a Hubbard U. VASP gives the energies, forces and stresses, and our own optimiser moves the atoms and the cell, with the stress corrected for the finite cutoff."}, "values": {"volume_Å3_per_atom": 29.81, "density_g_per_cm3": 3.49, "formation_energy_eV_per_atom": -1.481, "band_gap_eV": 2.57, "least_direct_gap_eV": 2.64, "magnetic_order": "none"}, "structure": {"cell": {"a": 10.049, "c": 12.272}, "sites": [["Ba", "2b", "1/3", "2/3", 0], ["Ba", "6c", 0.0795, 0.33, 0.6804], ["Ge", "6c", 0.1148, 0.4502, 0.3466], ["S", "6c", 0.0673, 0.7424, 0.9371], ["S", "6c", 0.0818, 0.4255, 0.1695], ["S", "6c", 0.1191, 0.6686, 0.4077], ["Cl", "2a", 0, 0, 0.2027], ["Cl", "2b", "1/3", "2/3", 0.7375]], "relaxed_in": "BEEF-vdW", "starting_structure": "a measured one from the Crystallography Open Database", "before_relaxation": {"space_group": "P6_3", "cell": {"a": 9.82, "c": 12.054}, "sites": [["Ba", "2b", "1/3", "2/3", 0], ["Ba", "6c", 0.0785, 0.329, 0.6831], ["Ge", "6c", 0.1159, 0.4481, 0.3511], ["S", "6c", 0.0699, 0.7499, 0.9385], ["S", "6c", 0.0866, 0.4256, 0.173], ["S", "6c", 0.1166, 0.6652, 0.4149], ["Cl", "2a", 0, 0, 0.2071], ["Cl", "2b", "1/3", "2/3", 0.7396]]}}, "measured": ["Measured at an unlisted temperature: a = 9.820 Å and c = 12.054 Å (Liu et al., Dalton Transactions, 2017; COD 7041862). The relaxed volume is 6.6% larger. In the measured cell, the relaxed fractional coordinates put every atom within 0.07 Å of its measured place."], "notes_on_the_results": {"notes": ["Relaxed Ba₄Ge₃S₉Cl₂: space group P6_3, 36 atoms in the primitive cell, 29.81 Å³ per atom, 3.49 g/cm³", "Neighbours: Ba1 has 6 S (3 at 3.22 and 3 at 3.23 Å) and 1 Cl at 3.22 Å. Ba2 has 2 Cl at 3.01 and 3.13 Å and 7 S at 3.25 to 4.00 Å [1 more S at 4.65 Å]. Ge has 4 S (2 at 2.19 and 2 at 2.30 Å) [GeS₄ tetrahedron, angles 102 to 114°]. S1 has 1 Ge at 2.19 Å and 3 Ba (1 at 3.22, 1 at 3.25 and 1 at 3.64 Å). S2 has 1 Ge at 2.19 Å and 4 Ba at 3.23 to 3.70 Å. S3 has 2 Ge at 2.30 Å (111° apart) and 2 Ba at 3.43 and 4.00 Å. Cl1 has 3 Ba at 3.01 Å. Cl2 has 4 Ba (3 at 3.13 and 1 at 3.22 Å). The shortest Ge–Ge distance is 3.79 Å.", "Formation energy: −1.481 eV per atom, from bcc Ba (space group Im-3m), Ge (space group Fd-3m), orthorhombic S₈ (space group Fddd) and Cl₂ molecules.", "Magnetism: no moments survive from a start with parallel spins.", "Band gap (BEEF-vdW): 2.57 eV, indirect, from M to Γ. The least direct gap is 2.64 eV, at Γ."]}, "run_times": {"this_calculation": ["The learned potential PET-MAD, first guess at the structure, which DFT may not use (36 atoms): 14 s on 4 vCPUs (AMD EPYC).", "VASP, BEEF-vdW single point, 2 runs (36 atoms): 3.8 min (2×2×2 k-mesh, spin-polarised, light settings) and 4.8 min (3×3×3 k-mesh) on 32 vCPUs (AMD EPYC).", "The learned potential PET-OMat, finite-difference Hessian to precondition DFT's relaxation (36 atoms): 9 s on 4 vCPUs (AMD EPYC).", "VASP, BEEF-vdW relaxation (36 atoms, 2×2×2 k-mesh, 4 steps): 9.5 min on 32 vCPUs (AMD EPYC).", "VASP, BEEF-vdW single point with band energies (36 atoms, 18 k-points, bands at 32 k-points): 13 min on 32 vCPUs (AMD EPYC).", "Together these used 17 vCPU-hours."]}}